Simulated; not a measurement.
{"formula": "Hf3Mn7Fe2", "space_group": "R-3m", "property": "relaxed structure and formation energy", "method": {"name": "r²SCAN", "program": "dft", "known_error": "On magnetic metals in our tests, it missed measured formation enthalpies by 0.08 eV per atom and volumes by 2% on average. Its competing phases and elements may have used any of our builds. Put on one zero, their energies agreed within 0.13 meV per atom in nine of ten, but about one magnetic run in fifty ended in another state."}, "notes": ["A learned potential took the relaxation's first steps, and DFT finished it. No distortion of lower symmetry was looked for, except any that an order of spins or orbitals brings, so the crystal may be unstable against one.", "The values with spin–orbit coupling rest on a further run, with no atom moved and the spins started along c. All the others leave it out.", "The hull is built from a list of measured and predicted phases of these elements, in the same method. Most of those were relaxed by a learned potential and then loosely by DFT, which in a few left the potential's cell as it was.", "In our tests the cohesive energies of 22 transition metals missed by 0.4 eV per atom on average, and a compound carries its elements' errors in proportion.", "The states at the Fermi level are averaged over about 0.1 eV.", "A label such as Hf1 counts that element's sites, in the structure's order.", "Our list of phases has no other structure of this formula, so none was compared.", "r²SCAN puts the magnetic metals Cr, Fe and Co too low in energy beside many of their compounds, so one that has been made can seem unstable, most of all where that element is among its competing phases. In our tests, the formation energies of CoSb, Co₂P, Zr₂Co, HfCo₂, FeGe, FeSi and Cr₃Si lay about 0.1 to 0.2 eV per atom above measured ones, but those of Pt's alloys with Cr or Fe (CrPt₃, FePt, FePt₃ and Fe₃Pt) lay about as far below.", "A non-collinear magnetic order, of which none was calculated, may be lower.", "r²SCAN can give a metal moments that are too large, or that the real one lacks, and can choose the wrong order.", "r²SCAN's large moments on Mn made several metals' volumes over 5% too large in our tests."], "caution": "Some of these results are doubtful; see the notes after them.", "structure": {"cell": {"a": 5.02, "c": 24.386}, "sites": [["Hf", "3a", 0, 0, 0], ["Hf", "6c", 0, 0, 0.1427], ["Mn", "3b", 0, 0, 0.5], ["Mn", "18h", 0.1647, 0.8353, 0.2525], ["Fe", "6c", 0, 0, 0.334]], "relaxed_in": "r²SCAN", "before_relaxation": {"source": "a calculated one from the Alexandria database", "space_group": "R-3m", "cell": {"a": 4.805, "c": 24.285}, "sites": [["Hf", "3a", 0, 0, 0], ["Hf", "6c", 0, 0, 0.1411], ["Mn", "3b", 0, 0, 0.5], ["Mn", "18h", 0.164, 0.836, 0.2507], ["Fe", "6c", 0, 0, 0.3342]]}}, "values": {"formation_energy_eV_per_atom": -0.031, "energy_above_hull_meV_per_atom": 128, "cohesive_energy_eV_per_atom": 4.28, "band_gap_eV": 0.0, "states_at_fermi_level_per_eV_per_atom": 0.7, "unenhanced_sommerfeld_coefficient_mJ_per_K2_per_mol_of_atoms": 1.64, "density_g_per_cm3": 9.66, "volume_Å3_per_atom": 14.78, "magnetic_order": "antiferromagnetic", "kind_of_order_is_decided_in_this_method": false, "net_moment_μB_per_formula_unit": 0.0, "formation_energy_with_spin_orbit_eV_per_atom": -0.034, "band_gap_with_spin_orbit_eV": 0.0, "states_at_fermi_level_with_spin_orbit_per_eV_per_atom": 0.7, "dimensions_of_bonding": 3, "is_polar": false, "nearest_neighbours_Å": {"Mn–Fe": 2.44, "Mn–Mn": 2.48, "Hf–Fe": 2.9, "Hf–Mn": 2.93}, "neighbours": {"Hf1": "6 Fe at 2.90 Å, 12 Mn at 3.19 Å and 2 Hf at 3.48 Å", "Hf2": "12 Mn (6 at 2.93, 3 at 2.96 and 3 at 3.04 Å) and 4 Hf (3 at 3.13 and 1 at 3.48 Å)", "Mn1": "6 Mn at 2.56 Å and 6 Hf at 2.96 Å [icosahedron]", "Mn2": "2 Fe at 2.44 and 2.45 Å, 5 Mn (2 at 2.48, 2 at 2.54 and 1 at 2.56 Å) and 5 Hf (2 at 2.93, 1 at 3.04 and 2 at 3.19 Å) [icosahedron]", "Fe": "6 Mn (3 at 2.44 and 3 at 2.45 Å), 3 Hf at 2.90 Å and 3 Fe at 2.90 Å"}, "lowest_mixture_of_other_formulas": [{"formula": "HfMn2", "space_group": "P6_3/mmc", "share_of_atoms": 0.5, "formation_energy_eV_per_atom": -0.192, "structure_is_from": "the Materials Project"}, {"formula": "HfFe2", "space_group": "Fd-3m", "share_of_atoms": 0.25, "formation_energy_eV_per_atom": -0.256, "structure_is_from": "the Materials Project"}, {"formula": "Mn", "share_of_atoms": 0.25}], "energy_above_that_mixture_meV_per_atom": 128}, "notes_on_the_results": {"notes": ["The formation energy is relative to hcp Hf, antiferromagnetic δ-Mn (lower in r²SCAN than its usual form) and ferromagnetic bcc Fe.", "The magnetic order is undecided, since the lowest states are too close to rank with confidence.", "In its magnetic order, a distortion strains the crystal by up to 2.4% and shifts atoms by up to 0.07 Å, which is averaged out in the structure that is given."]}, "run_times": {"relaxation_and_ground_state": ["The learned potential PET-OMat, first guess at the structure, which DFT may not use (12 atoms): 11 s on 4 vCPUs (Intel Xeon).", "r²SCAN single point, 5 runs (12 atoms, spin-polarised): from 37 s (64 k-points) to 86 s (256 k-points, light settings) on 4 vCPUs (AMD EPYC), summing to 4.6 min.", "r²SCAN single point (24 atoms, 98 k-points, spin-polarised, light settings): 2.9 min on 16 vCPUs (AMD EPYC).", "r²SCAN single point (24 atoms, 98 k-points, spin-polarised, light settings): 3.9 min on 32 vCPUs (AMD EPYC).", "r²SCAN relaxation, 13 runs (spin-polarised): from 16 s (12 atoms, 242 k-points, 2 steps) to 2.8 min (24 atoms, 128 k-points, 12 steps) on 16 vCPUs (AMD EPYC), summing to 12 min.", "r²SCAN single point, 20 runs (12 atoms): from 12 s (196 k-points, light settings) to 61 s (196 k-points, spin-polarised, light settings) on 4 vCPUs, summing to 9.5 min.", "r²SCAN single point, 54 runs (spin-polarised): from 11 s (12 atoms, 196 k-points, light settings) to 1.9 min (24 atoms, 289 k-points) on 16 vCPUs, summing to 27 min.", "r²SCAN single point with band energies (24 atoms, 289 k-points, bands at 178 k-points, spin-polarised): 6.5 min on 16 vCPUs (AMD EPYC).", "r²SCAN single point with density of states (24 atoms, 72 k-points, 576-point k-mesh for the density of states, spin-polarised): 1.7 min on 16 vCPUs (AMD EPYC).", "r²SCAN+SOC single point with density of states (24 atoms, 72 k-points, 576-point k-mesh for the density of states): 4.5 min on 16 vCPUs (AMD EPYC).", "Together these used 18 vCPU-hours."]}}